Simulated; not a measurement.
{"material": "amorphous Dy₀.₇Y₀.₃O₁.₅ on 3C-SiC", "family": "amorphous insulators on silicon, germanium and other cubic channels", "design": {"channel": "3C-SiC", "host": "Dy", "guest": "Y", "share": 0.3, "nitrogen": 0}, "what": "one periodic stack of amorphous Dy₀.₇Y₀.₃O₁.₅ and 3C-SiC(001), with two interfaces", "formula": "Dy21Y9C60O65Si70", "method": "A stack is periodic, with two abrupt interfaces on 3C-SiC(001), and has no native oxide, interlayer, hydrogen or fixed charge. Both of the channel's faces end in Si. The insulator has just enough extra anions to take the electrons of the faces' cut bonds. The insulator was melted and quenched between the faces by the learned potential PET-MAD, with every mass set to 25 u, under restraints that keep the channel whole, its back bonds free of anions, the anions apart and the film unpolarised. Then r²SCAN relaxed it for up to about eight steps at one k-point, with the channel's inner planes held, and lined up the two sides by the potentials at their atoms. The insulator's edges are medians over 6 cells of the glass alone, which PET-MAD quenched and r²SCAN relaxed. They are from PBE0 with 1/ε∞ of exact exchange, in one snapshot of PET-MAD's zero-point and 300 K vibrations. The channel's edges are HSE06's at r²SCAN's lattice, with the valence edge raised as spin–orbit coupling raises r²SCAN's. The code is our DFT code, but for the channel's lattice and spin–orbit shift and the glass's ε∞, which are VASP's.", "check_against_measurements": {"summary": "This method failed its check, against internal photoemission from one group on 12 channels and photoemission from seven groups on silicon. Between channels, a change in the insulator's conduction edge over the channel's valence edge was 0.68 eV off (root mean square), where 0.5 was allowed and predicting no change gives 0.70. A change of insulator was 0.69 eV off for electrons, against 0.64, and 0.87 for holes, against 0.92. Without silica, both were about twice as far off as predicting no change. Against internal photoemission, the conduction edges of insulators other than silica lay 0.5 eV too low on silicon, on average, and 0.5 eV too high on germanium. Barriers for holes were 0.7 eV too high on average, and Al₂O₃'s and HfO₂'s on silicon 0.9 to 2.3 eV too high. Nine of the alloy channels weren't compared, SiGe among them. The channel's gap, which the barrier for electrons subtracts, is unchecked, as are the density, the permittivity and the bonds.", "properties": {}}, "known_limit": "Where our DFT code holds a lanthanide's 4f shell in the core, it uses pslibrary's PAW files with an added f projector. That projector was set by agreement with VASP, so a repeat in VASP isn't wholly independent.", "caveats": ["The potential feels no long-range field, and it sets where the ions near the interface end up, and so the interface's dipole. Melting eight pairs again in r²SCAN moved their mean barriers by up to 0.7 eV, and the standard errors leave that out.", "A stack has a gap if r²SCAN gives it over 0.3 eV at its one k-point. The others are averaged in, and the mean is unsound if they are the majority.", "The learned potential treated Dy as Y. DFT has Dy with its 4f shell in the core, so the edges leave out any 4f levels.", "By our own rule, a cell is partly crystallised if its cations' strongest Bragg peak is over half a perfect crystal's. Glassy ones have 0.15 to 0.4 of it, and some lie between.", "The hybrid's gaps of these glasses can miss those of real films by about 2 eV either way. Silica's is 9.9 eV against a measured 8.9 (Afanas'ev and Stesmans, 2000)."], "this_stack": {"electron_barrier_ev": 2.923, "hole_barrier_ev": 0.262, "r2scan_gap_at_one_k_point_ev": 1.844}, "mean_of_all_stacks": {"electron_barrier_ev": 2.645, "hole_barrier_ev": 0.539, "percent_with_a_gap": 100.0}, "partly_crystallised": false, "strongest_bragg_peak_of_the_cations": 0.309, "mean_atom_of_the_channel_faces": {"bonds_to_insulator_anions": 2.05, "bonds_to_insulator_cations": 0.0, "bonds_along_the_face": 0.0, "share_with_under_four_bonds": 0.0}, "largest_force_left_ev_angstrom": 0.064, "quench_ps": 13.8, "structure_from_learned_potential": {"lattice_angstrom": [[8.708, 4.354, 0.0], [-4.354, 8.708, 0.0], [0.0, 0.0, 29.976]], "sites_fractional": [["Si", 0.9999, 0.9988, 0.4483], ["Si", 0.3053, 0.1055, 0.4291], ["Si", 0.2208, 0.4135, 0.4389], ["Si", 0.4982, 0.4998, 0.4291], ["Si", 0.414, 0.8045, 0.4273], ["Si", 0.6898, 0.8962, 0.4312], ["Si", 0.5801, 0.195, 0.4299], ["Si", 0.8683, 0.2852, 0.4437], ["Si", 0.7813, 0.5878, 0.4416], ["Si", 0.1322, 0.7176, 0.4435], ["C", 0.2496, 0.2603, 0.3991], ["C", 0.3531, 0.9532, 0.3957], ["C", 0.4533, 0.6508, 0.3953], ["C", 0.5465, 0.3487, 0.3958], ["C", 0.643, 0.0475, 0.3968], ["C", 0.7506, 0.7416, 0.4015], ["C", 0.8469, 0.4442, 0.4049], ["C", 0.9446, 0.1477, 0.4063], ["C", 0.0534, 0.8532, 0.406], ["C", 0.1542, 0.5587, 0.404], ["Si", 0.0947, 0.2022, 0.3656], ["Si", 0.1961, 0.9009, 0.3635], ["Si", 0.2976, 0.6011, 0.3622], ["Si", 0.3965, 0.3013, 0.3608], ["Si", 0.4995, 0.0003, 0.3598], ["Si", 0.6047, 0.6988, 0.3613], ["Si", 0.7022, 0.3987, 0.3628], ["Si", 0.8013, 0.0993, 0.3642], ["Si", 0.9044, 0.7984, 0.366], ["Si", 0.0004, 0.5007, 0.3667], ["C", 0.15, 0.05, 0.3268], ["C", 0.45, 0.15, 0.3268], ["C", 0.35, 0.45, 0.3268], ["C", 0.65, 0.55, 0.3268], ["C", 0.55, 0.85, 0.3268], ["C", 0.85, 0.95, 0.3268], ["C", 0.75, 0.25, 0.3268], ["C", 0.05, 0.35, 0.3268], ["C", 0.95, 0.65, 0.3268], ["C", 0.25, 0.75, 0.3268], ["Si", 0.0, 0.0, 0.2905], ["Si", 0.3, 0.1, 0.2905], ["Si", 0.2, 0.4, 0.2905], ["Si", 0.5, 0.5, 0.2905], ["Si", 0.4, 0.8, 0.2905], ["Si", 0.7, 0.9, 0.2905], ["Si", 0.6, 0.2, 0.2905], ["Si", 0.9, 0.3, 0.2905], ["Si", 0.8, 0.6, 0.2905], ["Si", 0.1, 0.7, 0.2905], ["C", 0.25, 0.25, 0.2542], ["C", 0.35, 0.95, 0.2542], ["C", 0.45, 0.65, 0.2542], ["C", 0.55, 0.35, 0.2542], ["C", 0.65, 0.05, 0.2542], ["C", 0.75, 0.75, 0.2542], ["C", 0.85, 0.45, 0.2542], ["C", 0.95, 0.15, 0.2542], ["C", 0.05, 0.85, 0.2542], ["C", 0.15, 0.55, 0.2542], ["Si", 0.1, 0.2, 0.2179], ["Si", 0.2, 0.9, 0.2179], ["Si", 0.3, 0.6, 0.2179], ["Si", 0.4, 0.3, 0.2179], ["Si", 0.5, 1.0, 0.2179], ["Si", 0.6, 0.7, 0.2179], ["Si", 0.7, 0.4, 0.2179], ["Si", 0.8, 0.1, 0.2179], ["Si", 0.9, 0.8, 0.2179], ["Si", 1.0, 0.5, 0.2179], ["C", 0.15, 0.05, 0.1816], ["C", 0.45, 0.15, 0.1816], ["C", 0.35, 0.45, 0.1816], ["C", 0.65, 0.55, 0.1816], ["C", 0.55, 0.85, 0.1816], ["C", 0.85, 0.95, 0.1816], ["C", 0.75, 0.25, 0.1816], ["C", 0.05, 0.35, 0.1816], ["C", 0.95, 0.65, 0.1816], ["C", 0.25, 0.75, 0.1816], ["Si", 0.0, 0.0, 0.1453], ["Si", 0.3, 0.1, 0.1453], ["Si", 0.2, 0.4, 0.1453], ["Si", 0.5, 0.5, 0.1453], ["Si", 0.4, 0.8, 0.1453], ["Si", 0.7, 0.9, 0.1453], ["Si", 0.6, 0.2, 0.1453], ["Si", 0.9, 0.3, 0.1453], ["Si", 0.8, 0.6, 0.1453], ["Si", 0.1, 0.7, 0.1453], ["C", 0.25, 0.25, 0.1089], ["C", 0.35, 0.95, 0.1089], ["C", 0.45, 0.65, 0.1089], ["C", 0.55, 0.35, 0.1089], ["C", 0.65, 0.05, 0.1089], ["C", 0.75, 0.75, 0.1089], ["C", 0.85, 0.45, 0.1089], ["C", 0.95, 0.15, 0.1089], ["C", 0.05, 0.85, 0.1089], ["C", 0.15, 0.55, 0.1089], ["Si", 0.0988, 0.2011, 0.0748], ["Si", 0.2022, 0.8995, 0.0732], ["Si", 0.3039, 0.6038, 0.0712], ["Si", 0.3998, 0.3046, 0.0743], ["Si", 0.4972, 0.0029, 0.0741], ["Si", 0.5954, 0.7013, 0.0711], ["Si", 0.7023, 0.4024, 0.0715], ["Si", 0.802, 0.099, 0.0745], ["Si", 0.8985, 0.7963, 0.0729], ["Si", 0.9956, 0.4994, 0.0717], ["C", 0.1487, 0.0519, 0.0395], ["C", 0.4485, 0.1565, 0.0387], ["C", 0.3529, 0.4496, 0.0357], ["C", 0.6463, 0.5513, 0.0326], ["C", 0.5422, 0.8587, 0.0357], ["C", 0.8503, 0.949, 0.0383], ["C", 0.7571, 0.2459, 0.0366], ["C", 0.0496, 0.3469, 0.0371], ["C", 0.9426, 0.6477, 0.0326], ["C", 0.2551, 0.7557, 0.0327], ["Si", 0.0063, 0.984, 0.0045], ["Si", 0.2902, 0.1237, 0.0058], ["Si", 0.1968, 0.4091, 0.0032], ["Si", 0.5027, 0.4769, 0.996], ["Si", 0.3925, 0.8442, 0.9939], ["Si", 0.6953, 0.9141, 0.0045], ["Si", 0.6037, 0.1927, 0.005], ["Si", 0.9136, 0.2713, 1.0], ["Si", 0.7827, 0.6216, 0.9933], ["Si", 0.1003, 0.6979, 0.0009], ["O", 0.1394, 0.3968, 0.4847], ["Y", 0.7192, 0.352, 0.9029], ["Dy", 0.7878, 0.0688, 0.5288], ["O", 0.7046, 0.2415, 0.4626], ["O", 0.9163, 0.2838, 0.4956], ["O", 0.9977, 0.0052, 0.5041], ["O", 0.4434, 0.0536, 0.8064], ["O", 0.1666, 0.4297, 0.6563], ["O", 0.5787, 0.2023, 0.8743], ["Dy", 0.2281, 0.1401, 0.7969], ["O", 0.5404, 0.8089, 0.8518], ["O", 0.0516, 0.8452, 0.9756], ["Y", 0.5907, 0.6881, 0.9119], ["Y", 0.0665, 0.9918, 0.712], ["Dy", 0.417, 0.8377, 0.7794], ["Dy", 0.571, 0.261, 0.7966], ["O", 0.7043, 0.7543, 0.6642], ["Dy", 0.8601, 0.2822, 0.7336], ["O", 0.5851, 0.5117, 0.8632], ["O", 0.4079, 0.0594, 0.6303], ["O", 0.8981, 0.2868, 0.8689], ["O", 0.2896, 0.6482, 0.7957], ["O", 0.83, 0.9071, 0.5767], ["Y", 0.4969, 0.1639, 0.6908], ["O", 0.1101, 0.6689, 0.593], ["Dy", 0.6386, 0.9004, 0.6128], ["O", 0.9782, 0.1806, 0.6796], ["O", 0.0719, 0.7133, 0.4926], ["Dy", 0.2848, 0.4324, 0.7236], ["O", 0.696, 0.2388, 0.5668], ["Dy", 0.6106, 0.56, 0.6938], ["O", 0.1409, 0.9674, 0.6428], ["Dy", 0.3977, 0.8704, 0.5327], ["O", 0.4439, 0.8116, 0.9444], ["O", 0.4426, 0.1494, 0.4594], ["Dy", 0.705, 0.4395, 0.5354], ["O", 0.3461, 0.3416, 0.8001], ["Dy", 0.3486, 0.5111, 0.6087], ["O", 0.1247, 0.7479, 0.6958], ["Dy", 0.0526, 0.9042, 0.5781], ["Y", 0.9905, 0.4219, 0.8166], ["O", 0.8479, 0.5815, 0.4905], ["Dy", 0.8369, 0.2564, 0.625], ["O", 0.4302, 0.7648, 0.5946], ["O", 0.2512, 0.3102, 0.5737], ["Y", 0.3431, 0.5024, 0.8464], ["O", 0.815, 0.948, 0.4609], ["O", 0.1487, 0.5504, 0.9761], ["Dy", 0.467, 0.2104, 0.5775], ["Y", 0.1257, 0.1934, 0.5252], ["O", 0.4631, 0.9233, 0.7116], ["O", 0.737, 0.7822, 0.9738], ["O", 0.026, 0.2216, 0.7794], ["O", 0.5467, 0.8495, 0.4594], ["O", 0.517, 0.3815, 0.7319], ["O", 0.9944, 0.1535, 0.5831], ["Dy", 0.0081, 0.5793, 0.6607], ["O", 0.1729, 0.0658, 0.4578], ["O", 0.0597, 0.502, 0.7453], ["O", 0.3308, 0.9965, 0.9747], ["O", 0.6119, 0.7127, 0.7537], ["Dy", 0.0733, 0.7215, 0.7695], ["O", 0.649, 0.0542, 0.976], ["O", 0.1991, 0.926, 0.7705], ["O", 0.2934, 0.7655, 0.4623], ["O", 0.2391, 0.2623, 0.9752], ["O", 0.8099, 0.4343, 0.6787], ["O", 0.3953, 0.6063, 0.6766], ["O", 0.4562, 0.5509, 0.9518], ["O", 0.9037, 0.351, 0.9547], ["O", 0.7626, 0.4091, 0.791], ["O", 0.4536, 0.3312, 0.6412], ["Dy", 0.0804, 0.2428, 0.9052], ["O", 0.6252, 0.5424, 0.4611], ["Y", 0.4477, 0.026, 0.8779], ["O", 0.9232, 0.6417, 0.8214], ["O", 0.8759, 0.4647, 0.5834], ["O", 0.9673, 0.1198, 0.9751], ["Dy", 0.1873, 0.1994, 0.6389], ["Dy", 0.0307, 0.54, 0.5364], ["O", 0.6808, 0.139, 0.7464], ["O", 0.2339, 0.1076, 0.873], ["O", 0.2685, 0.1963, 0.7131], ["Dy", 0.7051, 0.9094, 0.7186], ["O", 0.7579, 0.5567, 0.9445], ["O", 0.5059, 0.4534, 0.5596], ["O", 0.5669, 0.0017, 0.5457], ["O", 0.3712, 0.4567, 0.4598], ["Dy", 0.7098, 0.6212, 0.8096], ["O", 0.6943, 0.0746, 0.6561], ["Y", 0.3253, 0.8339, 0.659], ["O", 0.908, 0.8753, 0.7436], ["O", 0.2471, 0.0118, 0.5498], ["O", 0.5663, 0.3263, 0.9744], ["O", 0.1544, 0.4198, 0.871]]}, "structure_after_r2scan": {"lattice_angstrom": [[8.708, 4.354, 0.0], [-4.354, 8.708, 0.0], [0.0, 0.0, 29.976]], "sites_fractional": [["Si", 0.0065, 0.9925, 0.4473], ["Si", 0.3082, 0.1051, 0.4281], ["Si", 0.2179, 0.4084, 0.4359], ["Si", 0.4952, 0.4988, 0.4295], ["Si", 0.4136, 0.8044, 0.4273], ["Si", 0.6923, 0.8959, 0.4313], ["Si", 0.5825, 0.1963, 0.4295], ["Si", 0.8747, 0.28, 0.4442], ["Si", 0.7819, 0.5811, 0.4429], ["Si", 0.1333, 0.7094, 0.4444], ["C", 0.2524, 0.2577, 0.3972], ["C", 0.3544, 0.9522, 0.3951], ["C", 0.4526, 0.6503, 0.3952], ["C", 0.546, 0.3491, 0.3954], ["C", 0.6448, 0.0476, 0.3967], ["C", 0.7516, 0.7396, 0.402], ["C", 0.8483, 0.4414, 0.4048], ["C", 0.9475, 0.1446, 0.4055], ["C", 0.0555, 0.8478, 0.4061], ["C", 0.1549, 0.5569, 0.4025], ["Si", 0.0956, 0.2009, 0.3655], ["Si", 0.1967, 0.8996, 0.3639], ["Si", 0.2978, 0.6009, 0.3623], ["Si", 0.3978, 0.3015, 0.3605], ["Si", 0.5009, 0.0004, 0.3599], ["Si", 0.6051, 0.6981, 0.362], ["Si", 0.7028, 0.3985, 0.3634], ["Si", 0.8026, 0.0991, 0.3644], ["Si", 0.9048, 0.7967, 0.3668], ["Si", 0.0001, 0.5001, 0.3669], ["C", 0.15, 0.05, 0.3268], ["C", 0.45, 0.15, 0.3268], ["C", 0.35, 0.45, 0.3268], ["C", 0.65, 0.55, 0.3268], ["C", 0.55, 0.85, 0.3268], ["C", 0.85, 0.95, 0.3268], ["C", 0.75, 0.25, 0.3268], ["C", 0.05, 0.35, 0.3268], ["C", 0.95, 0.65, 0.3268], ["C", 0.25, 0.75, 0.3268], ["Si", 0.0, 0.0, 0.2905], ["Si", 0.3, 0.1, 0.2905], ["Si", 0.2, 0.4, 0.2905], ["Si", 0.5, 0.5, 0.2905], ["Si", 0.4, 0.8, 0.2905], ["Si", 0.7, 0.9, 0.2905], ["Si", 0.6, 0.2, 0.2905], ["Si", 0.9, 0.3, 0.2905], ["Si", 0.8, 0.6, 0.2905], ["Si", 0.1, 0.7, 0.2905], ["C", 0.25, 0.25, 0.2542], ["C", 0.35, 0.95, 0.2542], ["C", 0.45, 0.65, 0.2542], ["C", 0.55, 0.35, 0.2542], ["C", 0.65, 0.05, 0.2542], ["C", 0.75, 0.75, 0.2542], ["C", 0.85, 0.45, 0.2542], ["C", 0.95, 0.15, 0.2542], ["C", 0.05, 0.85, 0.2542], ["C", 0.15, 0.55, 0.2542], ["Si", 0.1, 0.2, 0.2179], ["Si", 0.2, 0.9, 0.2179], ["Si", 0.3, 0.6, 0.2179], ["Si", 0.4, 0.3, 0.2179], ["Si", 0.5, 1.0, 0.2179], ["Si", 0.6, 0.7, 0.2179], ["Si", 0.7, 0.4, 0.2179], ["Si", 0.8, 0.1, 0.2179], ["Si", 0.9, 0.8, 0.2179], ["Si", 1.0, 0.5, 0.2179], ["C", 0.15, 0.05, 0.1816], ["C", 0.45, 0.15, 0.1816], ["C", 0.35, 0.45, 0.1816], ["C", 0.65, 0.55, 0.1816], ["C", 0.55, 0.85, 0.1816], ["C", 0.85, 0.95, 0.1816], ["C", 0.75, 0.25, 0.1816], ["C", 0.05, 0.35, 0.1816], ["C", 0.95, 0.65, 0.1816], ["C", 0.25, 0.75, 0.1816], ["Si", 0.0, 0.0, 0.1453], ["Si", 0.3, 0.1, 0.1453], ["Si", 0.2, 0.4, 0.1453], ["Si", 0.5, 0.5, 0.1453], ["Si", 0.4, 0.8, 0.1453], ["Si", 0.7, 0.9, 0.1453], ["Si", 0.6, 0.2, 0.1453], ["Si", 0.9, 0.3, 0.1453], ["Si", 0.8, 0.6, 0.1453], ["Si", 0.1, 0.7, 0.1453], ["C", 0.25, 0.25, 0.1089], ["C", 0.35, 0.95, 0.1089], ["C", 0.45, 0.65, 0.1089], ["C", 0.55, 0.35, 0.1089], ["C", 0.65, 0.05, 0.1089], ["C", 0.75, 0.75, 0.1089], ["C", 0.85, 0.45, 0.1089], ["C", 0.95, 0.15, 0.1089], ["C", 0.05, 0.85, 0.1089], ["C", 0.15, 0.55, 0.1089], ["Si", 0.0988, 0.2006, 0.0743], ["Si", 0.2026, 0.8995, 0.0728], ["Si", 0.304, 0.6031, 0.0708], ["Si", 0.3999, 0.3041, 0.0739], ["Si", 0.4971, 0.0024, 0.0737], ["Si", 0.5957, 0.7009, 0.0708], ["Si", 0.7023, 0.402, 0.071], ["Si", 0.8024, 0.0991, 0.074], ["Si", 0.8983, 0.7961, 0.0726], ["Si", 0.9959, 0.4988, 0.0714], ["C", 0.1488, 0.0515, 0.0391], ["C", 0.4484, 0.1557, 0.0383], ["C", 0.3527, 0.4489, 0.0354], ["C", 0.6461, 0.5509, 0.0323], ["C", 0.5428, 0.8581, 0.0355], ["C", 0.8505, 0.9486, 0.0381], ["C", 0.7573, 0.2458, 0.0361], ["C", 0.0494, 0.3463, 0.0366], ["C", 0.9429, 0.6473, 0.0327], ["C", 0.2554, 0.7551, 0.0325], ["Si", 0.0063, 0.9833, 0.004], ["Si", 0.2905, 0.122, 0.0049], ["Si", 0.1969, 0.4079, 0.0026], ["Si", 0.502, 0.4764, 0.9952], ["Si", 0.3936, 0.8426, 0.9934], ["Si", 0.6957, 0.9134, 0.0041], ["Si", 0.6036, 0.1922, 0.0045], ["Si", 0.9144, 0.2706, 0.9988], ["Si", 0.7837, 0.6204, 0.9933], ["Si", 0.1004, 0.6974, 0.0007], ["O", 0.1211, 0.377, 0.4767], ["Y", 0.7223, 0.348, 0.9024], ["Dy", 0.8092, 0.0422, 0.5303], ["O", 0.7055, 0.2464, 0.4618], ["O", 0.9138, 0.2568, 0.4967], ["O", 0.016, 0.9807, 0.5031], ["O", 0.4493, 0.0476, 0.8072], ["O", 0.1755, 0.4173, 0.6571], ["O", 0.581, 0.2005, 0.8734], ["Dy", 0.2343, 0.1322, 0.7962], ["O", 0.5541, 0.8079, 0.8522], ["O", 0.0517, 0.8437, 0.9756], ["Y", 0.5939, 0.6862, 0.9119], ["Y", 0.1002, 0.9764, 0.7082], ["Dy", 0.4303, 0.8314, 0.7815], ["Dy", 0.5792, 0.2431, 0.7937], ["O", 0.7147, 0.7308, 0.666], ["Dy", 0.8617, 0.2481, 0.7311], ["O", 0.5944, 0.5072, 0.8637], ["O", 0.4664, 0.9888, 0.6249], ["O", 0.8996, 0.2863, 0.8664], ["O", 0.3045, 0.6477, 0.8007], ["O", 0.8582, 0.8869, 0.5787], ["Y", 0.4983, 0.1231, 0.6876], ["O", 0.0956, 0.6582, 0.5972], ["Dy", 0.6673, 0.8806, 0.6147], ["O", 0.9924, 0.162, 0.6775], ["O", 0.0787, 0.6885, 0.4935], ["Dy", 0.3021, 0.4032, 0.7195], ["O", 0.7038, 0.2028, 0.5682], ["Dy", 0.6338, 0.5387, 0.6986], ["O", 0.1759, 0.9558, 0.6388], ["Dy", 0.4121, 0.8539, 0.533], ["O", 0.4467, 0.8102, 0.9441], ["O", 0.4451, 0.1488, 0.4583], ["Dy", 0.7111, 0.4028, 0.5323], ["O", 0.3605, 0.3339, 0.7954], ["Dy", 0.3569, 0.4825, 0.6041], ["O", 0.158, 0.7381, 0.6966], ["Dy", 0.0743, 0.8833, 0.5774], ["Y", 0.9974, 0.4129, 0.8117], ["O", 0.8498, 0.5612, 0.4911], ["Dy", 0.8464, 0.2404, 0.6241], ["O", 0.4097, 0.717, 0.5878], ["O", 0.1963, 0.3536, 0.5678], ["Y", 0.3547, 0.4876, 0.8452], ["O", 0.8202, 0.9486, 0.46], ["O", 0.1482, 0.5501, 0.976], ["Dy", 0.4794, 0.1621, 0.5733], ["Y", 0.1305, 0.1881, 0.5227], ["O", 0.4727, 0.9017, 0.7125], ["O", 0.738, 0.7811, 0.9737], ["O", 0.0312, 0.2134, 0.7774], ["O", 0.5478, 0.849, 0.4583], ["O", 0.5313, 0.3372, 0.7234], ["O", 0.0061, 0.1325, 0.5817], ["Dy", 0.025, 0.5694, 0.6669], ["O", 0.174, 0.0668, 0.4555], ["O", 0.0836, 0.499, 0.7437], ["O", 0.3308, 0.9942, 0.9742], ["O", 0.6254, 0.6983, 0.7551], ["Dy", 0.094, 0.715, 0.7705], ["O", 0.6492, 0.0534, 0.9756], ["O", 0.213, 0.9182, 0.7725], ["O", 0.2929, 0.7673, 0.4623], ["O", 0.239, 0.2612, 0.9745], ["O", 0.8247, 0.4132, 0.6788], ["O", 0.4229, 0.5672, 0.6733], ["O", 0.4554, 0.5484, 0.9506], ["O", 0.907, 0.348, 0.9529], ["O", 0.7646, 0.4042, 0.7843], ["O", 0.4065, 0.2639, 0.6335], ["Dy", 0.0818, 0.2408, 0.903], ["O", 0.6227, 0.5409, 0.4612], ["Y", 0.4517, 0.0233, 0.8783], ["O", 0.9361, 0.6313, 0.8186], ["O", 0.8695, 0.4347, 0.5809], ["O", 0.9662, 0.1179, 0.9744], ["Dy", 0.1808, 0.1972, 0.6341], ["Dy", 0.039, 0.5177, 0.5418], ["O", 0.6916, 0.106, 0.7497], ["O", 0.2376, 0.1051, 0.872], ["O", 0.2727, 0.1676, 0.7125], ["Dy", 0.725, 0.8898, 0.7205], ["O", 0.762, 0.5548, 0.9445], ["O", 0.5074, 0.3972, 0.5576], ["O", 0.596, 0.9594, 0.5431], ["O", 0.3645, 0.4556, 0.4589], ["Dy", 0.7219, 0.6117, 0.8113], ["O", 0.7186, 0.0535, 0.6598], ["Y", 0.3497, 0.7993, 0.6569], ["O", 0.9337, 0.8597, 0.7394], ["O", 0.2902, 0.035, 0.5475], ["O", 0.5656, 0.3252, 0.9738], ["O", 0.1609, 0.4071, 0.866]]}, "definitions": "The barrier for holes is the channel's valence edge less the insulator's, and that for electrons is the insulator's conduction edge less the channel's. By our own rule, the glass's valence edge passes over one filled level for every 20 anions, which in oxides usually puts it 0.2 to 0.7 eV under the highest, and with nitrogen can put it further. Its conduction edge passes over up to as many empty levels that are spread over fewer than ten atoms.", "run_times": ["r²SCAN and HSE06 on the channel's crystal in our DFT code (8 atoms): 9 s on 16 vCPUs (AMD EPYC).", "melt, quench and vibrations of the glass with PET-MAD, 6 runs (100 atoms): 1,499 to 1,558 s each on 4 vCPUs (AMD EPYC).", "r²SCAN relaxation of the glass in our DFT code, 6 runs (100 atoms): 156 to 472 s each on 16 vCPUs (Intel Xeon).", "levels of the glass in our DFT code, once with HSE06 and twice with dielectric-dependent PBE0, 6 runs (100 atoms): 427 to 939 s each on 16 vCPUs (Intel Xeon).", "melt and quench of the insulator on the channel with PET-MAD, 10 runs (225 atoms): 623 to 1,046 s each on 16 vCPUs (AMD EPYC, Intel Xeon).", "r²SCAN relaxation of the stack in our DFT code, 10 runs (225 atoms): 120 to 270 s each on 16 vCPUs (AMD EPYC, Intel Xeon)."]}